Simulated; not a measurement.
{"formula": "Ti2S3", "space_group": "R-3", "property": "surface energy and work function", "of": {"face": "(1 0 -1 0)", "termination": "Ti2S3, with Ti2S3 at 1.72 Å beneath it as cut"}, "method": {"name": "r²SCAN on a slab", "program": "dft", "known_error": "In our r²SCAN tests, work functions were 0.2 eV too low on average and up to 0.7 (37 faces of 16 crystals), and five elements' mean surface energies within 21% of measurement; compounds' are untested."}, "notes": ["The surface stress is rough: in our test on one face of a metal, it went from 0.8 to 1.9 N/m with the mesh and the thickness.", "The cut breaks 15.5 Ti–S (2.45 to 2.47 Å) bonds per nm², for the two new faces together.", "The slab is bare and stoichiometric. A learned potential (PET-OMat) chose its cut and starting positions, from which r²SCAN relaxed it. A reconstruction may have been missed, and no other thickness was tried.", "The remaining notes are on the crystal's structure and ground state.", "The crystal lies 17 meV per atom above another structure of this formula, one built by analogy with a form of Hf₂Se₃, in space group Cc."], "caution": "Some of these results are doubtful; see the notes after them.", "values": {"surface_energy_J_per_m2": 0.86, "work_function_eV": 4.95, "tensile_surface_stress_averaged_over_directions_N_per_m": -0.6, "outer_atoms_move_out_from_slab_middle_A": {"S": {"least": 0.1, "greatest": 1.04}, "Ti": {"least": -0.44, "greatest": -0.33}}}, "structure": {"cell": {"a": 5.947, "c": 17.326}, "sites": [["Ti", "3a", 0, 0, 0], ["Ti", "3b", 0, 0, 0.5], ["Ti", "6c", 0, 0, 0.1663], ["S", "18f", -0.0005, 0.331, 0.4163]], "relaxed_in": "r²SCAN", "starting_structure": "a calculated one from the Alexandria database", "slab": {"atoms": 70, "thickness_A": 12.0, "surface_cell": {"a": 5.95, "b": 17.33, "gamma": 90.0}}}, "ground_state": {"method": "r²SCAN", "program": "dft", "energy_above_hull_meV_per_atom": 17, "magnetic_order": "none"}, "notes_on_the_results": {"notes": ["Relaxing moves S atoms by up to 1.8 Å, so the values are of a face that has rearranged, and may no longer end as it was cut."]}, "run_times": {"this_property": ["The learned potential PET-OMat, first guess at the structure, which DFT may not use (10 atoms): 8 s on 4 vCPUs (Intel Xeon).", "The learned potential PET-OMat, screening and relaxations of candidate slabs, 3 runs (at most 112 atoms): from 39 s (1 face) to 6.4 min (13 faces) on 16 vCPUs (AMD EPYC), summing to 8.4 min.", "r²SCAN relaxation in a fixed cell, 5 runs (cell with vacuum): from 39 s (30 atoms, 49 k-points, 5 steps) to 2.0 min (70 atoms, 21 k-points, 6 steps) on 16 vCPUs (Intel Xeon), summing to 7.4 min.", "r²SCAN single point, 10 runs: from 40 s (30 atoms, 100 k-points, cell with vacuum) to 3.4 min (80 atoms, 27 k-points, cell with vacuum) on 16 vCPUs (Intel Xeon), summing to 17 min.", "Together these used 8.7 vCPU-hours.", "These runs were for 5 cuts of its faces together."]}}